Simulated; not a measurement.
{"formula": "RbNaRu2O8", "space_group": "P2/c", "property": "orbital make-up of the electronic states", "method": {"name": "r²SCAN, with Löwdin's projections of the states", "program": "our DFT code", "known_error": "In our tests on 61 crystals, our DFT code and VASP agreed within 0.05 eV on a centre and 1 point on a share nine times in ten, but another choice of orbitals often changes a share by 10 to 60% of itself, and typically moves a centre by 0.1 eV, or by 0.3 for an early metal's d and 0.7 for a metal's p."}, "notes": ["Our DFT code projects the states on free atoms' orbitals, made orthogonal by Löwdin's method, and our own script averages over energy, so counts and shares are approximate.", "A shell's centre is the mean energy of the middle 80% of its filled states, over all its element's atoms, and its marks are the means around their 10% and 90% points. Its count includes its share of the bonds, so a formally empty shell has one too.", "What a shell has below the lowest energy that is counted, as in the 2s bands of N, O and F, is left out, so its count can be short.", "Energies are from the valence-band top, and states are counted down to −12 eV, or −17 for Rb 4p. A shell may have gaps between its marks, so its centre is a mean and needn't be a level. Weight in a distant band can pull a mark far out, and the centre too.", "The shares of the highest filled and the lowest empty state are means over any states that are degenerate with them. Those within 0.3 eV can differ, since a flatter band nearby can outweigh that state.", "The rest of the states lies in shells that aren't named, such as most elements' outer s, or in no orbital, as between the atoms. Most metals' empty p shells aren't projected on, so their neighbours' counts and shares take in part of that weight.", "These states are calculated without spin–orbit coupling, which would split Rb 4p.", "The remaining notes are on the crystal's structure and ground state.", "r²SCAN can choose the wrong magnetic order, or give one to a crystal that really has none."], "caution": "The crystal's structure or ground state is in some doubt; see the notes after the results.", "structure": {"cell": {"a": 7.194, "b": 5.806, "c": 10.332, "beta": 113.3}, "sites": [["Rb", "2e", 0, 0.227, 0.25], ["Na", "2f", 0.5, 0.7552, 0.25], ["Ru", "4g", 0.3202, 0.2679, 0.0296], ["O", "4g", 0.2311, 0.4984, 0.0929], ["O", "4g", 0.2318, 0.2351, 0.8498], ["O", "4g", 0.2563, 0.0218, 0.0972], ["O", "4g", 0.4197, 0.2924, 0.4052]], "relaxed_in": "r²SCAN", "starting_structure": "a calculated one from the Alexandria database"}, "values": {"filled_shells": {"Rb 4p": {"electrons_per_atom": 6.0, "centre_eV": -10.03, "lower_mark_eV": -10.1, "upper_mark_eV": -9.8}, "Ru 4d": {"electrons_per_atom": 5.2, "centre_eV": -6.83, "lower_mark_eV": -7.3, "upper_mark_eV": -4.1}, "O 2p": {"electrons_per_atom": 4.7, "centre_eV": -4.09, "lower_mark_eV": -7.0, "upper_mark_eV": -2.4}}, "shares_within_0.3_eV_of_the_valence_band_top_percent": {"O 2p": 59, "Ru 4d": 37, "the rest": 4}, "shares_within_0.3_eV_of_the_conduction_band_bottom_percent": {"O 2p": 58, "Ru 4d": 38, "the rest": 4}, "shares_of_the_highest_filled_state_percent": {"O 2p": 61, "Ru 4d": 36, "the rest": 3}, "shares_of_the_lowest_empty_state_percent": {"O 2p": 54, "Ru 4d": 39, "the rest": 7}}, "ground_state": {"method": "r²SCAN", "program": "our DFT code", "energy_above_hull_meV_per_atom": 33, "magnetic_order": "antiferromagnetic"}, "notes_on_the_results": {"notes": ["The highest energy at which Rb 4p holds most of the states is −9.95 eV, and the next band begins 2.40 eV above that.", "The remaining notes are on the crystal's structure and ground state.", "The crystal's relaxation began in space group C2/m with 12 atoms in the primitive cell, and didn't keep that symmetry.", "Against the structure on which the magnetic orders were first compared, the lowest one's relaxation strains the crystal by up to 4.2% and shifts atoms by up to 0.34 Å.", "Without a U, the gap in r²SCAN of a compound with moments on an open d shell can be several times too narrow.", "The ground state leaves out spin–orbit coupling, which is strong on Ru, and can change or remove the moments, and with them the order and any gap."]}, "run_times": {"this_property": ["Our DFT code, r²SCAN single point with density of states (48 atoms, 45 k-points, 240-point k-mesh for the density of states, spin-polarised): 4.5 min on 16 vCPUs (Intel Xeon)."]}}